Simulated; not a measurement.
{"subject": "Segregation of Cu in place of Al to the coincidence interface of Al-terminated θ-CuAl2(001) with TiN(001)", "series": ["Guests in place of Al at the coincidence interface of Al-terminated θ-CuAl2(001) with TiN(001), in which the guest changes", "Cu in place of Al at the interfaces of CuAl2 (θ phase), in which the other material or the faces that meet changes"], "method": "Plane-wave PAW r²SCAN, at a cutoff of 510 eV, with no spin–orbit coupling, zero-point energy or entropy. The periodic cell has 136 sites and one guest for every 0.72 nm² of the interface, 8.5 Å from its images. Its size is fixed, and its second interface, whose atoms are held, is 15.1 Å away across the CuAl2. The learned potential PET-MAD proposed forms at the interface from 18 starts. r²SCAN relaxed 3 of those forms, mostly the likeliest to be lowest. The perfect crystal, in a cell of 96 sites, was searched likewise. A guest beside a vacancy wasn't tried, and a large one may lie lower there. Nor was it tried on the sites of the TiN or inside that, where it may lie lower. Relaxations ran to 0.015 eV/Å, looser than the program's default, on 5 k-points with a Gaussian smearing of 0.25 eV. Each energy is a single point on 35 k-points, at a smearing of 0.15 eV, with a search for lower electronic states, extrapolated to no smearing. In those the program solves a few k-points and interpolates to the rest, which isn't its default, and the search's trials take a coarser mesh. The other cells' meshes are about as dense. The other methods are such single points on r²SCAN's lowest structures, scaled to their own volume of CuAl2: PBEsol (480 eV, lengths × 1.0011) and RPBE (480 eV, lengths × 1.0199). Neighbours are an element's atoms up to 1.25 times as far as its nearest. A Bader charge is left out where the program warned that the basins are ill-defined. A segregation energy is a form's energy less that of the guest's lowest form in the perfect crystal, so a negative one means that the interface binds it. Whether the guest would dissolve or precipitate isn't tested.", "known_errors": "In our tests on 6 cases at interfaces, twice the area moved the lowest segregation energy by 0.04 eV on average (8% of the mean size, and at most 0.11 eV), and the change in the work of separation by 0.07 eV on average (8% of the mean size, and at most 0.18 eV). Harder searches on other potentials found a form over 0.05 eV lower, in the bulk or at the interface, in none of 20 random cases, and on the faces in 4 of 20. None of those tests had a compound wire or SiO2. ", "lab_check": "Too few measurements could be compared to pass or fail our segregation energies at interfaces. Against the only one, a loosely measured enthalpy at Al's interface with Al₂O₃, r²SCAN bound the guest too weakly, by 57% of the measured size.", "clean_interface": {"method": "r²SCAN", "surface_cells_of_wire_and_partner": [1, 4], "angle_between_their_shortest_lattice_vectors_deg": 0.0, "wire_strain_percent": 0, "partner_principal_strains_percent": [0.3, 0.3], "wire_thickness_A": 15.1, "partner_thickness_A": 8.5, "wire_atoms_in_a_full_layer": 12, "wire_atoms_added_at_the_interface": 0, "wires_outer_layers": [{"atoms": 8, "spacing_from_the_partners_first_layer_A": 2.02}, {"atoms": 4, "spacing_from_the_partners_first_layer_A": 3.23}], "pairs_across_the_interface": {"Al-N": {"shortest_A": 1.96, "within_2.3_A": {"pairs_per_nm2": 11.1, "mean_A": 1.96}}, "Al-Ti": {"shortest_A": 2.92, "within_3.37_A": {"pairs_per_nm2": 44.4, "mean_A": 2.97}}, "Cu-N": {"shortest_A": 3.82}, "Cu-Ti": {"shortest_A": 3.28, "within_3.5_A": {"pairs_per_nm2": 5.6, "mean_A": 3.28}}}, "work_of_separation_J_m2": 1.68, "work_of_adhesion_against_a_perfect_face_J_m2": 1.68, "work_of_parting_one_layer_within_the_wire_J_m2": 2.53, "found_by": "learned potentials' searches over translations and the number of the wire's formula units, with the lowest forms relaxed in r²SCAN. The orientation and termination were chosen, and the interface was kept sharp."}, "in_the_perfect_crystal": [{"form": "in place of Al", "r²SCAN": {"site_without_the_guest": {"neighbours": "4 Cu at a mean 2.56 Å and 11 Al at a mean 3.04 Å", "Voronoi_volume_A3": 15.6}, "guest_to_neighbours_A": {"Cu": [2.57, 2.57, 2.57, 2.57], "Al": [2.62, 2.72, 2.73, 3.05, 3.06, 3.06, 3.06, 3.12, 3.12, 3.21, 3.21]}, "guest_Voronoi_volume_A3": 15.1, "largest_move_of_the_host_A": 0.12, "guest_Bader_charge_e": -0.35, "guest_Hirshfeld_moment_muB": 0.0}, "PBEsol": {"guest_Hirshfeld_moment_muB": 0.0}, "RPBE": {"guest_Hirshfeld_moment_muB": 0.0}}], "at_the_interface": [{"form": "off its site, 1.7 Å from the plane, with one Al site left empty 1.6 Å away", "such_places_per_nm2": 11.11, "r²SCAN": {"site_without_the_guest": {"neighbours": "1 N at a mean 1.96 Å and 2 Cu at a mean 2.44 Å", "Voronoi_volume_A3": 15.6}, "guest_off_that_site_A": 1.56, "guest_to_neighbours_A": {"Al": [2.48, 2.48, 2.5, 2.5, 2.7, 2.74], "Cu": [2.61, 2.61], "Ti": [2.82], "N": [3.11, 3.48, 3.49, 3.84]}, "guest_Voronoi_volume_A3": 14.5, "largest_move_of_the_host_A": 0.25, "guest_Bader_charge_e": -1.6, "guest_Hirshfeld_moment_muB": 0.0, "segregation_energy_eV": -0.38}, "PBEsol": {"guest_Hirshfeld_moment_muB": 0.0}, "RPBE": {"guest_Hirshfeld_moment_muB": 0.0}}], "lowest_form": {"segregation_energy_eV": {"r²SCAN": -0.38, "PBEsol": -0.22, "RPBE": -0.34}, "agreement": "The methods agree on the sign. In r²SCAN, PBEsol and RPBE the interface binds the guest. They span 0.16 eV, or 42% of the largest."}, "cohesion": {"method": "The cell is parted between its two materials by 13 Å of vacuum, with a dipole correction, and relaxed. The change in the work of separation is the guest's energy on the faces less that in its lowest form at the interface (Rice and Wang's measure), so a positive one strengthens it and a negative one embrittles it. This is ideal brittle parting, with no plasticity, and it matters only as far as the guest gathers there. r²SCAN relaxed 9 of the potential's forms on the faces. The two materials stay joined at the cell's second interface.", "lab_check": "This sort missed its lab check, of the sign of a guest's effect on adhesion. With the guest in the lowest form that counted on either face, r²SCAN (in some cases r²SCAN+rVV10) had the right sign in 12 of 13 cases where it lowers a measured adhesion, and in 6 of 11 where it raises one (3 of 11 before we found values on oxides' faces unsound, and stopped counting them). With the guest kept on the wire's face those were 9 of 13 and 9 of 11. Most of the measurements are loose, and a bare face can be far more reactive than a real one.", "with_the_guest_on_the_face_of_the_wire": {"form": "in place of Al, 2.4 Å beneath the outermost plane of the face of CuAl2", "r²SCAN": {"site_without_the_guest": {"neighbours": "4 Cu at a mean 2.57 Å and 11 Al at a mean 3.00 Å", "Voronoi_volume_A3": 15.2}, "guest_to_neighbours_A": {"Al": [2.52, 2.67, 2.68, 2.87, 2.87, 2.88, 2.88, 3.15], "Cu": [2.56, 2.56, 2.73, 2.73]}, "guest_Voronoi_volume_A3": 14.5, "largest_move_of_the_host_A": 0.27, "guest_Hirshfeld_moment_muB": 0.0, "change_in_work_function_eV": 0.11, "segregation_energy_eV": -0.21}, "PBEsol": {"guest_Hirshfeld_moment_muB": 0.0}, "RPBE": {"guest_Hirshfeld_moment_muB": 0.0}, "change_in_work_of_separation_eV_per_guest": {"r²SCAN": 0.17, "PBEsol": 0.01, "RPBE": 0.14}, "at_this_coverage": {"r²SCAN": {"J_m2": 0.04, "percent_of_the_clean_work": 2.3}}, "agreement": "In r²SCAN and RPBE it raises the work of separation of the interface. In PBEsol the value is within 0.05 eV of zero. They span 0.16 eV, or 94% of the largest."}, "with_the_guest_on_the_face_of_the_other_material": {"form": "1.9 Å beyond the outermost plane of the face of TiN, with one Al site left empty on the other face", "r²SCAN": {"site_without_the_guest": {"neighbours": "2 Cu at a mean 2.46 Å and 8 Al at a mean 3.01 Å"}, "guest_to_neighbours_A": {"N": [1.98], "Ti": [2.66, 2.69, 3.24, 3.26]}, "largest_move_of_the_host_A": 0.29, "guest_Bader_charge_e": -0.19, "guest_Hirshfeld_moment_muB": 0.34, "change_in_work_function_eV": 0.9, "segregation_energy_eV": 2.53}, "PBEsol": {"guest_Hirshfeld_moment_muB": 0.0}, "RPBE": {"guest_Hirshfeld_moment_muB": 0.0}, "change_in_work_of_separation_eV_per_guest": {"r²SCAN": 2.91, "PBEsol": 2.76, "RPBE": 2.46}, "at_this_coverage": {"r²SCAN": {"J_m2": 0.65, "percent_of_the_clean_work": 38.5}}, "agreement": "The methods agree on the sign. In r²SCAN, PBEsol and RPBE it raises the work of this parting, which isn't the easiest. They span 0.45 eV, or 15% of the largest."}}, "structure": {"about": "The lowest form at the interface, relaxed in r²SCAN, in Å, from the guest outwards. The interface is normal to z.", "cell": [[6.001, 6.001, 0.0], [-6.001, 6.001, 0.0], [0.0, 0.0, 23.593]], "atoms": "Cu 0.00 0.00 0.00; Al -1.46 -0.48 -1.95; Al 0.48 1.46 -1.95; Al -2.12 -1.13 0.71; Al 1.13 2.12 0.71; Cu 2.51 0.51 -0.49; Cu -0.51 -2.51 -0.49; Al 1.49 -1.48 -1.69; Al -1.88 1.88 0.69; Ti -0.42 0.42 2.75; N 1.04 -1.03 2.75; N -1.98 -1.02 2.68; N 1.03 1.98 2.68; Cu -0.49 3.52 -0.51; Cu -3.53 0.49 -0.51; Ti -0.41 -2.46 2.76; Ti 2.46 0.41 2.76; N -1.96 1.96 2.66; Cu -0.48 -2.51 -3.01; Cu 2.52 0.49 -3.01; Al -2.60 2.61 -1.89; Al 1.06 -3.95 0.71; Al 3.95 -1.06 0.70; Al 0.50 -0.50 -4.21; Ti -3.46 0.50 2.78; Ti -0.49 3.46 2.78; Ti 2.48 -2.48 2.79; Al -1.95 -4.05 0.73; Cu -3.49 0.50 -3.00; Cu -0.50 3.49 -3.00; Al -1.44 1.44 -4.22; Al -2.53 -3.47 -1.89; N -0.47 0.48 4.82; N 1.03 -4.02 2.67; N 4.02 -1.03 2.67; Al 4.55 -0.44 -1.90; Al 0.44 -4.55 -1.90; Al -4.43 -1.57 -1.89; Ti 1.02 -1.02 4.87; Ti -3.46 -2.54 2.79; Al -2.53 -1.56 -4.24; Al 1.57 2.53 -4.24; Al 0.94 5.06 0.73; N -1.97 -4.02 2.69; Ti -1.98 -1.02 4.81; Ti 1.03 1.99 4.80; N -0.47 -2.52 4.82; N 2.53 0.48 4.82; Ti -1.96 1.97 4.80; Al 1.56 -3.46 -4.23; Al 3.46 -1.56 -4.23; N -4.98 -1.02 2.68; N -3.47 0.48 4.83; N -0.47 3.48 4.83; Cu -0.48 -2.52 -5.43; N 2.53 -2.53 4.82; Cu 2.52 0.49 -5.43; Ti -0.49 -5.50 2.79; Ti 1.03 -4.03 4.80; Ti 4.04 -1.02 4.80; Al -1.44 -4.56 -4.23; Cu -3.48 0.49 -5.42; Cu -0.48 3.48 -5.42; N -3.47 -2.52 4.84; Ti -1.97 -4.02 4.81; Al -1.44 -0.48 -6.63; Al 0.49 1.44 -6.64; Al -5.52 -0.48 -4.23; Ti -0.46 0.47 6.94; Ti -4.97 -1.02 4.80; Al 1.56 -1.55 -6.64; N 1.04 -1.02 6.99; N -1.96 -1.02 6.97; N 1.03 1.98 6.97; N -0.47 -5.52 4.83; Ti -0.46 -2.52 6.95; Ti 2.53 0.48 6.95; N -1.97 1.98 6.97; Al -2.51 2.52 -6.64; Ti -3.47 0.48 6.94; Ti -0.47 3.48 6.94; Ti 2.53 -2.52 6.94; Al -2.51 -3.48 -6.65; Al 0.49 -4.55 -6.64; Al 4.56 -0.49 -6.64; N 1.03 -4.02 6.97; N 4.04 -1.02 6.97; Al -4.44 -1.55 -6.64; Ti -3.46 -2.53 6.94; Cu -0.47 -2.52 -7.83; Cu 2.53 0.48 -7.83; N -1.97 -4.02 6.97; Cu -3.47 0.48 -7.83; Cu -0.47 3.48 -7.83; N -4.97 -1.02 6.97; Ti -0.47 -5.52 6.94; N -0.46 0.48 9.01; Al 0.49 -0.48 -9.04; Ti 1.04 -1.03 9.05; Al -1.43 1.44 -9.04; Ti -1.96 -1.01 9.05; Ti 1.03 1.97 9.05; N -0.46 -2.52 9.04; N 2.54 0.48 9.04; Ti -1.97 1.99 9.05; Al -2.51 -1.56 -9.04; Al 1.57 2.52 -9.04; N -3.46 0.48 9.04; N -0.46 3.48 9.04; N 2.54 -2.52 9.01; Al 1.58 -3.48 -9.04; Al 3.49 -1.56 -9.04; Ti 1.03 -4.03 9.05; Ti 4.05 -1.01 9.05; N -3.46 -2.52 9.01; Ti -1.97 -4.01 9.05; Al -1.43 -4.56 -9.04; Ti -4.96 -1.03 9.05; Cu -0.47 -2.52 -10.23; Cu 2.53 0.48 -10.23; N -0.46 -5.52 9.01; Al -5.51 -0.48 -9.04; Cu -3.47 0.48 -10.23; Cu -0.47 3.48 -10.23; Cu -0.46 -2.52 10.95; Cu 2.54 0.48 10.95; Cu -3.46 0.48 10.95; Cu -0.46 3.48 10.95; Al -1.46 -0.52 -11.44; Al 0.53 1.47 -11.44; Al 1.54 -1.53 -11.44; Al -2.47 2.48 -11.44; Al -2.47 -3.52 -11.44; Al 0.53 -4.53 -11.44; Al 4.54 -0.52 -11.44; Al -4.46 -1.53 -11.44"}, "run_times": ["relaxations with the learned potential PET-MAD, which propose the guest's sites, 3 runs (96 to 136 atoms): 46 to 124 s each on 16 vCPUs (AMD EPYC, Intel Xeon).", "r²SCAN relaxation, 20 runs (96 to 136 atoms): 72 to 1,200 s each on 8 vCPUs (AMD EPYC, Intel Xeon).", "r²SCAN single point, with a search for lower electronic states, in the DFT code, 2 runs (96 atoms): 284 to 359 s each on 8 vCPUs (AMD EPYC).", "PBEsol stresses of the perfect crystal, for its lattice, in the DFT code (6 atoms): 51 s on 16 vCPUs (AMD EPYC).", "PBEsol single point, with a search for lower electronic states, in the DFT code, 2 runs (96 atoms): 128 to 186 s each on 8 vCPUs (AMD EPYC, Intel Xeon).", "RPBE stresses of the perfect crystal, for its lattice, in the DFT code (6 atoms): 49 s on 16 vCPUs (AMD EPYC).", "RPBE single point, with a search for lower electronic states, in the DFT code, 2 runs (96 atoms): 137 to 235 s each on 8 vCPUs (AMD EPYC).", "r²SCAN single point, with a search for lower electronic states, in the DFT code, 2 runs (136 atoms): 627 to 794 s each on 16 vCPUs (AMD EPYC).", "PBEsol single point, with a search for lower electronic states, in the DFT code, 2 runs (136 atoms): 359 to 371 s each on 16 vCPUs (AMD EPYC).", "RPBE single point, with a search for lower electronic states, in the DFT code, 2 runs (136 atoms): 208 to 401 s each on 16 vCPUs (AMD EPYC).", "r²SCAN single point, with a search for lower electronic states, in the DFT code, 2 runs (136 atoms): 48 to 58 s each on one H200.", "r²SCAN single point, with a search for lower electronic states, in the DFT code, 2 runs (136 atoms): 50 to 155 s each on one H100.", "PBEsol single point, with a search for lower electronic states, in the DFT code, 2 runs (136 atoms): 38 to 40 s each on one H100.", "PBEsol single point, with a search for lower electronic states, in the DFT code, 2 runs (136 atoms): 26 to 27 s each on one H200.", "RPBE single point, with a search for lower electronic states, in the DFT code, 2 runs (136 atoms): 27 to 33 s each on one H100.", "RPBE single point, with a search for lower electronic states, in the DFT code, 2 runs (136 atoms): 24 to 26 s each on one H200."]}